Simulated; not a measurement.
{"formula": "BaTe2", "space_group": "I4/mcm", "property": "infrared spectrum", "method": {"name": "r²SCAN+rVV10, from the harmonic vibrations at Γ and the Born charges, with the response to a field in r²SCAN", "program": "dft", "known_error": "In our tests of r²SCAN on 200 measured infrared and Raman lines of 41 crystals, half of the frequencies were within 1.6% and nine in ten within 7%, soft ones worst, but no intensity was compared with a measurement."}, "notes": ["The lines are at their harmonic, transverse frequencies. Stability away from Γ wasn't calculated. Intensities are areas, averaged over directions and for a mole of the formula as it's written. A relative one has the largest as 100, and is null where symmetry forbids the line. Brackets give the direction of the field that is absorbed. Only the main shares of the kinetic energy are given. A line with no motion named may still stretch bonds.", "The values leave out spin–orbit coupling.", "The remaining notes are on the crystal's structure and ground state.", "Without spin–orbit coupling, a narrow gap in r²SCAN+rVV10 of a compound of Sb, Te, Hg or Tl can be too wide as well as too narrow."], "caution": "Some of these results are doubtful; see the notes after them.", "structure": {"cell": {"a": 7.204, "c": 8.925}, "sites": [["Ba", "4a", 0, 0, 0.25], ["Te", "8h", 0.1368, 0.6368, 0]], "relaxed_in": "r²SCAN+rVV10", "starting_structure": "a calculated one from the Materials Project"}, "values": {"infrared_active_lines": 3, "strongest_line_cm-1": 106, "its_intensity_km_per_mol": 161, "total_intensity_km_per_mol": 253, "highest_polar_longitudinal_frequency_cm-1": 130, "lines": [{"frequency_cm-1": 15, "symmetry": "A2g", "relative_intensity": null, "raman_active": false, "kinetic_energy": "Te 78%, Ba 22%", "motion": "turns Te₂ groups"}, {"frequency_cm-1": 44, "symmetry": "Eg", "relative_intensity": null, "raman_active": true, "kinetic_energy": "Te 53%, Ba 47%"}, {"frequency_cm-1": 63, "symmetry": "Eu (⊥ c)", "relative_intensity": 1, "raman_active": false, "kinetic_energy": "Te 85%, Ba 15%", "motion": "shifts Te₂ groups"}, {"frequency_cm-1": 69, "symmetry": "B1u", "relative_intensity": null, "raman_active": false, "kinetic_energy": "Te 100%", "motion": "shifts Te₂ groups"}, {"frequency_cm-1": 99, "symmetry": "A2u (∥ c)", "relative_intensity": 56, "raman_active": false, "kinetic_energy": "Ba 65%, Te 35%"}, {"frequency_cm-1": 104, "symmetry": "B1g", "relative_intensity": null, "raman_active": true, "kinetic_energy": "Te 100%", "motion": "turns Te₂ groups"}, {"frequency_cm-1": 106, "symmetry": "Eu (⊥ c)", "relative_intensity": 100, "raman_active": false, "kinetic_energy": "Te 50%, Ba 50%"}, {"frequency_cm-1": 107, "symmetry": "Eg", "relative_intensity": null, "raman_active": true, "kinetic_energy": "Ba 53%, Te 47%"}, {"frequency_cm-1": 111, "symmetry": "A2g", "relative_intensity": null, "raman_active": false, "kinetic_energy": "Ba 78%, Te 22%"}, {"frequency_cm-1": 174, "symmetry": "A1g", "relative_intensity": null, "raman_active": true, "kinetic_energy": "Te 100%", "motion": "stretches Te–Te"}, {"frequency_cm-1": 181, "symmetry": "B2g", "relative_intensity": null, "raman_active": true, "kinetic_energy": "Te 100%", "motion": "stretches Te–Te"}]}, "ground_state": {"method": "r²SCAN+rVV10", "program": "dft", "energy_above_hull_meV_per_atom": 0, "magnetic_order": "none"}, "notes_on_the_results": {"notes": ["By symmetry, the optical modes are A1g + B1g + B2g + 2Eg, seen in Raman spectra alone; A2u + 2Eu, seen in infrared spectra alone; and 2A2g + B1u, seen in neither.", "The Born charges, as means over directions and each element's atoms, are 2.63 for Ba and −1.32 for Te.", "The lowest vibration at Γ, at 15 cm⁻¹, is too near zero to tell whether the crystal would distort.", "The remaining notes are on the crystal's structure and ground state.", "Learned potentials relaxed some other structures of this formula and put them higher, and DFT didn't calculate them, so one may still be lower."]}, "run_times": {"this_property": ["r²SCAN+rVV10 finite-difference Γ-point phonons with their ground state (6 atoms, 75 k-points): 13 s on 16 vCPUs (AMD EPYC).", "r²SCAN DFPT permittivity and Born charges with their ground state (6 atoms, 75 k-points, 7×7×7 k-mesh for the density and further k-points of its own for the field's response): 83 s on 4 vCPUs (AMD EPYC).", "Together these used 9.0 vCPU-minutes."]}}